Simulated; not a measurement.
{"formula": "GaN", "space_group": "P6_3mc", "property": "point defect", "of": {"defect": "As on N's site"}, "method": {"name": "r²SCAN supercell at one k-point, searched from several starting structures in PBEsol, corrected for its size, and set against HSE06's band edges, with the energies of the states that are stable or nearly so from a larger supercell of 140 atoms", "program": "VASP 6.6.1, with our DFT code for the band edges and the permittivity, our DFT code for the search for higher spins, and pydefect 0.10.1 for the correction", "known_error": "This sort of defect wasn't checked systematically, but donors' levels deeper than 0.1 eV were 0.4 eV from measured ones on average, and anion vacancies' 0.6 eV; formation energies were 0.5 eV off for Schottky and Frenkel pairs, nearly all in halides, and a like calculation of neutral oxygen vacancies was 0.8 eV off; those tests had no larger supercell."}, "notes": ["Charges from +4 to −2 were calculated, in a supercell of 72 atoms whose images lie 9.5 Å apart. There, at one mean-value k-point, away from Γ, VASP relaxed 28 defect structures with PBEsol, and then, with r²SCAN, the best at each charge that the defect held. A relaxation stops, often at its first step in the second functional, once it is predicted to gain under 4 meV more in the first or 8 meV in the second, and that gain is counted. One that runs out of steps may have up to 50 meV left. The size correction (after Kumagai and Oba) uses a static permittivity of 9.6 to 10.6 by axis.", "N₂ is taken as no richer than at 1000 K and 1 bar, and all else is at 0 K.", "An electron that might trap itself beside it wasn't sought. Only the nearest neighbours are listed, so longer bonds may be left out. HSE06 often makes so wide a gap too narrow, by a few tenths of an eV or, in the widest, by over 2 eV, so levels may lie further from one edge or both than is given, and one just inside the true gap may be missed. The edges' error also passes into the formation energies of charged states, and of those with a shallow or localised carrier.", "The remaining notes are on the crystal's structure and ground state.", "The gap in r²SCAN is typically 20 to 30% too narrow, by our tests."], "structure": {"cell": {"a": 3.183, "c": 5.183}, "sites": [["Ga", "2b", "1/3", "2/3", 0], ["N", "2b", "1/3", "2/3", 0.3768]], "relaxed_in": "r²SCAN", "starting_structure": "a calculated one from the Materials Project"}, "values": {"host_band_gap_eV": 3.2, "stable_charges": null, "transition_levels": [{"charges": "+2/+1", "above_valence_band_eV": null, "below_conduction_band_eV": null}, {"charges": "+1/0", "above_valence_band_eV": null, "below_conduction_band_eV": null}], "formation_energy_with_fermi_level_at_valence_band_top_eV": {"+2": null, "+1": null, "0": 3.08}, "formation_energy_with_fermi_level_in_mid_gap_eV": 3.08, "growth_for_these_energies": {"favours_the_defect": "most", "chemical_potentials_from_elements_at_0_K_eV": {"As": -0.91, "N": -1.31}, "in_equilibrium_with": ["solid GaAs from the Materials Project"]}, "unpaired_electrons": {"+2": null, "+1": 1, "0": 0}}, "ground_state": {"method": "r²SCAN", "program": "our DFT code", "energy_above_hull_meV_per_atom": 0, "magnetic_order": "none"}, "notes_on_the_results": {"notes": ["Aligned by the mean electrostatic potential, HSE06's valence-band top lies 0.56 eV below r²SCAN's, and its conduction-band bottom 0.30 eV above r²SCAN's, whose gap is 2.34 eV with the supercell's settings. Unless it is said below, a deep level stays put while those edges move, so its depth changes by that edge's shift.", "With r²SCAN, VASP also relaxed the states that are stable or nearly so in a larger supercell, of 140 atoms whose images lie 12.2 Å apart, and corrected them likewise. That changed their energies by −0.11 eV at +1, −0.03 eV at +1 with the hole trapped and −0.30 eV at 0. The results include those changes, while the structures, the relaxation that follows a capture and the energy of any state that wasn't run there are the first cell's. Counting from the valence-band top, the first cell alone gave (+2/+1) at 0.08 eV; (+1/0) at 0.80 eV. Not all of that is settled. A still larger cell might move (+1/0) and the formation energy by up to as much again, either way.", "Not every state passed its checks in the larger supercell: at a charge of +2, a carrier that was held in the first cell didn't stay localised there. So that cell gives no settled energy at a charge of +2. Any figure for that charge is only rough, and takes its change from the nearest states that passed, as −0.11 eV at +2. That leaves the list of stable charges and the level (+2/+1) unsettled.", "At a charge of 0, it has 4 Ga at 2.23 to 2.26 Å, where N had 4 Ga at 1.95 Å. At a charge of +1, with one unpaired electron and 51% of the atoms' spin on one As and two N, it has 4 Ga at 2.26 to 2.31 Å, where N had 4 Ga at 1.95 Å. At a charge of +2, it has 4 Ga at 2.27 to 2.35 Å, where N had 4 Ga at 1.95 Å.", "Where a closed shell's last filled and first empty orbitals lay close in energy and were at least partly localised, our DFT code relaxed it in r²SCAN both without spin and as a triplet, in the first supercell. For the charge of +2, where they lay 0.15 eV apart, the triplet was then relaxed in VASP too, and there it lies 0.50 eV higher than the closed shell once the spread carriers have moved with the band edges (0.06 eV lower before). So the spin at +2 is unsure in r²SCAN. The spins' order may differ in the larger supercell, where they weren't compared. No state with opposed spins and no net moment was sought.", "The following capture's numbers are only for information, and aren't settled, since the energy of one of its two charges isn't. At a charge of +1 the defect can capture an electron from the conduction-band bottom, which frees 2.59 eV. The atoms then move, by 1.1 amu^½ Å in mass-weighted distance, and give 0.39 eV to phonons, so the emission peaks at 2.20 eV. Of that relaxation, 0.16 eV is the correction for the cell's size, mostly for the ions' polarisation beyond it. The motion and its forces are only those within the cell. By the forces that set off that motion, the phonons' mean energy is 62 meV. That makes the band 0.36 eV wide at half its height in the cold, and 0.40 eV at 300 K. The classical barrier to capture and the Huang–Rhys factor are too sensitive to the small forces that were left on the initial structure to be given. Any error in HSE06's gap passes into these energies. Stiff modes rule the phonons' mean energy, so a Huang–Rhys factor made from it would be a lower bound. In our tests in GaN, this method's emission peaks were 0.15 to 0.9 eV too low.", "This method gives each carrier all of its band edge's move from r²SCAN to HSE06, or none of it, though a carrier may really take a part. Carriers that several atoms near the defect share, or that spread widely only in the larger supercell, are given none, which may leave the calculated state too low at a charge of +4, +3, +2 and +1. So the energy at a charge of +4, +3, +2 or +1 turns on that, and isn't settled. That leaves the list of stable charges and the levels (+2/+1) and (+1/0) unsettled.", "These numbers aren't settled, and are only for information. The charges that came out stable are +2, +1 and 0. Counted from the valence-band top, the runs put the level (+2/+1) at 0.08 eV and the level (+1/0) at 0.61 eV.", "At one or more charges, the potentials at the distant atoms, on which the correction for the supercell's size is aligned, disagree among themselves. So that correction is unusually uncertain there, and the values that it's likeliest to spoil aren't given."]}, "run_times": {"this_property": ["Our DFT code, r²SCAN single point (4 atoms, 245 k-points): 5 s on 4 vCPUs (AMD EPYC).", "Our DFT code, HSE06 single point (4 atoms, 245 k-points): 9 s on 16 vCPUs (AMD EPYC).", "Our DFT code, r²SCAN single point with band energies (4 atoms, 486 k-points, bands at 4 k-points): 3 s on 4 vCPUs (AMD EPYC).", "Our DFT code, r²SCAN DFPT Γ-point phonons, permittivity and Born charges with their ground state (4 atoms, 486 k-points, 486-point k-mesh for the density and further k-points of its own for the field's response): 17 s on 4 vCPUs (AMD EPYC).", "pydefect, finite-size charge corrections, 42 runs: 2 to 5 s each on 4 vCPUs, summing to 96 s.", "Our DFT code, r²SCAN relaxation of a supercell's atoms, to compare its spins, 2 runs (72 atoms, 1 k-point): 57 s (2 steps) and 2.7 min (spin-polarised, 3 steps) on 4 vCPUs (Intel Xeon).", "Its runs, timed or not, include those on the perfect crystal, and any on an element, but not those behind its hull of competing phases."]}}